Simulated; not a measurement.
{"formula": "(NH4)2Zn2P6O18·8H2O", "space_group": "P-1", "property": "band gap under pressure", "method": {"name": "r²SCAN+rVV10, from cells of slightly less and more volume with the shape and atoms relaxed, at 0 K", "program": "dft", "known_error": "In our tests of r²SCAN on nine mostly stiff crystals without moments, the gap's dE/d ln V was on average 1.0 eV from the measured one and its dE/dP 7 meV per GPa, though a soft crystal's error per GPa can be many times that."}, "notes": ["Its molecules, chains or layers are only weakly bound to one another, so the modulus, and any slope per GPa, is rough.", "The remaining notes are on the crystal's structure and ground state.", "The gap in r²SCAN+rVV10 is typically 20 to 30% too narrow, by our tests."], "caution": "Some of these results are doubtful; see the notes after them.", "structure": {"cell": {"a": 7.231, "b": 8.606, "c": 10.27, "alpha": 71.25, "beta": 75.68, "gamma": 68.48}, "sites": [["N", "2i", 0.126, 0.2104, 0.5803], ["H", "2i", 0.0276, 0.7478, 0.3937], ["H", "2i", 0.1843, 0.3046, 0.5767], ["H", "2i", 0.1651, 0.1763, 0.4874], ["H", "2i", 0.1966, 0.6597, 0.0602], ["H", "2i", 0.1857, 0.1019, 0.6558], ["H", "2i", 0.2664, 0.5434, 0.3061], ["H", "2i", 0.3394, 0.8207, 0.8087], ["H", "2i", 0.3346, 0.771, 0.0427], ["H", "2i", 0.3785, 0.8436, 0.4375], ["H", "2i", 0.3817, 0.6809, 0.2619], ["H", "2i", 0.4291, 0.78, 0.5898], ["H", "2i", 0.4874, 0.1076, 0.2847], ["Zn", "1a", 0, 0, 0], ["Zn", "1h", 0.5, 0.5, 0.5], ["P", "2i", 0.0732, 0.5284, 0.7581], ["P", "2i", 0.137, 0.1137, 0.2245], ["P", "2i", 0.3031, 0.223, 0.9321], ["O", "2i", 0.0611, -0.0045, 0.1898], ["O", "2i", 0.0535, 0.7186, 0.7613], ["O", "2i", 0.1286, 0.4921, 0.2214], ["O", "2i", 0.1758, 0.4247, 0.8967], ["O", "2i", 0.2017, 0.1251, 0.8934], ["O", "2i", 0.2408, 0.0535, 0.349], ["O", "2i", 0.2202, 0.4852, 0.6343], ["O", "2i", 0.2342, 0.76, -0.0017], ["O", "2i", 0.287, 0.1871, 0.0963], ["O", "2i", 0.3209, 0.6069, 0.3435], ["O", "2i", 0.3898, 0.8718, 0.7133], ["O", "2i", 0.4623, 0.7464, 0.5005], ["O", "2i", 0.4815, 0.7993, 0.1256]], "relaxed_in": "r²SCAN+rVV10", "starting_structure": "a measured one from the Crystallography Open Database"}, "values": {"gap_slope_with_pressure_meV_per_GPa": null, "gap_slope_with_log_volume_eV": null, "least_direct_gap_slope_with_log_volume_eV": -3.38, "hydrostatic_bulk_modulus_GPa": 38.9}, "ground_state": {"method": "r²SCAN+rVV10", "program": "dft", "energy_above_hull_meV_per_atom": 23, "band_gap_eV": 5.55, "magnetic_order": "none"}, "notes_on_the_results": {"notes": ["With 2% less and more volume (steps of 0.02 in ln V), and the shape and atoms relaxed, the pressure changes by +0.83 and −0.73 GPa, which is a bulk modulus of 38.9 GPa. Each 1% of volume changes a by 0.40%, b by 0.22% and c by 0.27%, and the angles too.", "The r²SCAN+rVV10 gap changes by +50 meV when squeezed and by −60 meV when stretched. Those make no single slope. The squeezed side alone gives a dE/d ln V of −2.50 eV and the stretched side −2.98, and neither counts as a result.", "The least direct gap changes by +67 meV when squeezed and by −69 meV when stretched, so its dE/d ln V is −3.38 eV and its dE/dP is 86.8 meV per GPa."]}, "run_times": {"this_property": ["r²SCAN+rVV10 relaxation in a fixed cell, 11 runs (60 atoms, 75 k-points): from 29 s (1 step) to 2.9 min (9 steps) on 16 vCPUs, summing to 17 min.", "r²SCAN+rVV10 single point with band energies, 3 runs (60 atoms, 18 k-points, bands at 53 k-points): 24 to 26 s each on 16 vCPUs (AMD EPYC), summing to 74 s.", "Together these used 5.0 vCPU-hours."]}}